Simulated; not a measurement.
{"material": "amorphous Hf₀.₈Zr₀.₂O₂ on 4H-SiC", "family": "amorphous insulators on GaN and silicon carbide", "design": {"channel": "4H-SiC", "host": "Hf", "guest": "Zr", "share": 0.2, "nitrogen": 0}, "what": "one periodic stack of amorphous Hf₀.₈Zr₀.₂O₂ and 4H-SiC(0001), with two interfaces", "formula": "Hf24Zr6C120H24O72Si120", "method": "Quenched from the melt with the learned potential PET-MAD, and partly relaxed in r²SCAN with the channel's inner planes held. The barriers use this stack's line-up, HSE06 edges for the channel, and dielectric-dependent PBE0 edges for the vibrating glass. The channel is two mirrored halves, whose backs are capped with hydrogen and face each other across a gap.", "check_against_measurements": {"summary": "Barriers for holes were compared with 18 photoemission values from three groups, mostly of simple oxides on GaN. A change of insulator within one group's values was 0.63 eV off, against 1.03 eV for predicting no change, but among the metal oxides alone it was hardly better than predicting no change. Barriers for electrons failed the same check (1.6 eV off, no better than no change), and oxynitrides, the interface's own dipole and the other properties are unchecked.", "properties": {"barrier for holes": {"bar": "missed, with an error in a change of 0.63 eV, where 0.5 was allowed and predicting no change gives 1.03", "least_change_taken_as_resolved": "0.65 eV"}}, "failed": {"barrier for electrons": "an error in a change of 1.63 eV, against a bar of 0.50 and 1.60 for predicting no change"}}, "known_limit": "Against 12 measured cases on GaN and SiC, ten of this method's conduction edges were within about 0.8 eV, as often high as low. MgO's was about 3 eV too low, and that of an oxide of Al and Ti 1.5 eV too high. So a change in the barrier for electrons between insulators was no better than predicting none.", "caveats": ["By our own rule, a cell is partly crystallised if its cations' strongest Bragg peak is over half a perfect crystal's. Glassy ones have 0.15 to 0.4 of it, and some lie between.", "The hybrid's gaps of these glasses can miss those of real films by about 2 eV either way. Silica's is 9.9 eV against a measured 8.9 (Afanas'ev and Stesmans, 2000), and MgO's barriers on GaN are 2.3 eV for holes and 0.1 for electrons, against a measured 1.2 and 2.8 (Supardan and colleagues, 2019)."], "against_photoemission": "This very pair wasn't compared. In the check's HfO₂ on 4H-SiC, the insulator's conduction edge over the channel's valence edge is 0.23 eV above one group's measured value, and the barrier for holes is 0.57 eV above one group's measured value. This design may miss by another amount.", "quench_ps": 13.8, "partly_crystallised": false, "strongest_bragg_peak_of_the_cations": 0.236, "barriers_ev": {"electrons": 0.868, "holes": 2.06}, "r2scan_gap_at_one_k_point_ev": 2.938, "largest_force_left_ev_angstrom": 0.144, "structure_from_learned_potential": {"lattice_angstrom": [[9.228, 5.328, 0.0], [-9.228, 5.328, 0.0], [0.0, 0.0, 43.473]], "sites_fractional": [["Si", 0.0015, 0.5029, 0.6296], ["Si", 0.1673, 0.8405, 0.6298], ["Si", 0.9951, 0.9994, 0.6324], ["Si", 0.1656, 0.3363, 0.6308], ["Si", 0.3309, 0.6681, 0.6314], ["Si", 0.3344, 0.1691, 0.6323], ["Si", 0.4968, 0.5018, 0.6302], ["Si", 0.6646, 0.8354, 0.6321], ["Si", 0.4951, 0.9995, 0.6328], ["Si", 0.6638, 0.3364, 0.6295], ["Si", 0.8341, 0.6672, 0.6309], ["Si", 0.8355, 0.1731, 0.6281], ["C", 0.1664, 0.6715, 0.6164], ["C", 0.3343, 0.0042, 0.6161], ["C", 0.1648, 0.1664, 0.6182], ["C", 0.3315, 0.5025, 0.6158], ["C", 0.4985, 0.835, 0.6174], ["C", 0.4976, 0.3349, 0.6158], ["C", 0.6669, 0.6694, 0.6173], ["C", 0.8319, 0.0022, 0.6166], ["C", 0.6635, 0.1672, 0.6169], ["C", 0.8329, 0.5009, 0.6159], ["C", 0.9983, 0.836, 0.6161], ["C", 0.0012, 0.3371, 0.6148], ["Si", 0.1668, 0.6677, 0.5727], ["Si", 0.3338, 0.0009, 0.5727], ["Si", 0.1663, 0.1662, 0.5735], ["Si", 0.333, 0.5005, 0.5726], ["Si", 0.4996, 0.8336, 0.5733], ["Si", 0.4991, 0.3332, 0.5725], ["Si", 0.6667, 0.6674, 0.5731], ["Si", 0.8333, 0.0, 0.5727], ["Si", 0.6654, 0.1662, 0.5727], ["Si", 0.8332, 0.5003, 0.5724], ["Si", 0.9997, 0.8341, 0.5727], ["Si", 0.0005, 0.3341, 0.5719], ["C", 0.1667, 0.5, 0.5581], ["C", 0.3333, 0.8333, 0.5581], ["C", 0.1667, 1.0, 0.5581], ["C", 0.3333, 0.3333, 0.5581], ["C", 0.5, 0.6667, 0.5581], ["C", 0.5, 0.1667, 0.5581], ["C", 0.6667, 0.5, 0.5581], ["C", 0.8333, 0.8333, 0.5581], ["C", 0.6667, 1.0, 0.5581], ["C", 0.8333, 0.3333, 0.5581], ["C", 0.0, 0.6667, 0.5581], ["C", 0.0, 0.1667, 0.5581], ["Si", 0.1667, 0.5, 0.5145], ["Si", 0.3333, 0.8333, 0.5145], ["Si", 0.1667, 1.0, 0.5145], ["Si", 0.3333, 0.3333, 0.5145], ["Si", 0.5, 0.6667, 0.5145], ["Si", 0.5, 0.1667, 0.5145], ["Si", 0.6667, 0.5, 0.5145], ["Si", 0.8333, 0.8333, 0.5145], ["Si", 0.6667, 1.0, 0.5145], ["Si", 0.8333, 0.3333, 0.5145], ["Si", 0.0, 0.6667, 0.5145], ["Si", 0.0, 0.1667, 0.5145], ["C", 0.1667, 0.6667, 0.5], ["C", 0.3333, 0.0, 0.5], ["C", 0.1667, 0.1667, 0.5], ["C", 0.3333, 0.5, 0.5], ["C", 0.5, 0.8333, 0.5], ["C", 0.5, 0.3333, 0.5], ["C", 0.6667, 0.6667, 0.5], ["C", 0.8333, 0.0, 0.5], ["C", 0.6667, 0.1667, 0.5], ["C", 0.8333, 0.5, 0.5], ["C", 0.0, 0.8333, 0.5], ["C", 0.0, 0.3333, 0.5], ["Si", 0.1667, 0.6667, 0.4566], ["Si", 0.3333, 0.0, 0.4566], ["Si", 0.1667, 0.1667, 0.4566], ["Si", 0.3333, 0.5, 0.4566], ["Si", 0.5, 0.8333, 0.4566], ["Si", 0.5, 0.3333, 0.4566], ["Si", 0.6667, 0.6667, 0.4566], ["Si", 0.8333, 0.0, 0.4566], ["Si", 0.6667, 0.1667, 0.4566], ["Si", 0.8333, 0.5, 0.4566], ["Si", 0.0, 0.8333, 0.4566], ["Si", 0.0, 0.3333, 0.4566], ["C", 1.0, 0.5, 0.4423], ["C", 0.1667, 0.8333, 0.4423], ["C", 0.0, 0.0, 0.4423], ["C", 0.1667, 0.3333, 0.4423], ["C", 0.3333, 0.6667, 0.4423], ["C", 0.3333, 0.1667, 0.4423], ["C", 0.5, 0.5, 0.4423], ["C", 0.6667, 0.8333, 0.4423], ["C", 0.5, 1.0, 0.4423], ["C", 0.6667, 0.3333, 0.4423], ["C", 0.8333, 0.6667, 0.4423], ["C", 0.8333, 0.1667, 0.4423], ["Si", 1.0, 0.5, 0.3987], ["Si", 0.1667, 0.8333, 0.3987], ["Si", 0.0, 0.0, 0.3987], ["Si", 0.1667, 0.3333, 0.3987], ["Si", 0.3333, 0.6667, 0.3987], ["Si", 0.3333, 0.1667, 0.3987], ["Si", 0.5, 0.5, 0.3987], ["Si", 0.6667, 0.8333, 0.3987], ["Si", 0.5, 1.0, 0.3987], ["Si", 0.6667, 0.3333, 0.3987], ["Si", 0.8333, 0.6667, 0.3987], ["Si", 0.8333, 0.1667, 0.3987], ["C", 0.1667, 0.6667, 0.3842], ["C", 0.3333, 0.0, 0.3842], ["C", 0.1667, 0.1667, 0.3842], ["C", 0.3333, 0.5, 0.3842], ["C", 0.5, 0.8333, 0.3842], ["C", 0.5, 0.3333, 0.3842], ["C", 0.6667, 0.6667, 0.3842], ["C", 0.8333, 0.0, 0.3842], ["C", 0.6667, 0.1667, 0.3842], ["C", 0.8333, 0.5, 0.3842], ["C", 0.0, 0.8333, 0.3842], ["C", 0.0, 0.3333, 0.3842], ["H", 0.1667, 0.6667, 0.3596], ["H", 0.3333, 0.0, 0.3596], ["H", 0.1667, 0.1667, 0.3596], ["H", 0.3333, 0.5, 0.3596], ["H", 0.5, 0.8333, 0.3596], ["H", 0.5, 0.3333, 0.3596], ["H", 0.6667, 0.6667, 0.3596], ["H", 0.8333, 0.0, 0.3596], ["H", 0.6667, 0.1667, 0.3596], ["H", 0.8333, 0.5, 0.3596], ["H", 0.0, 0.8333, 0.3596], ["H", 0.0, 0.3333, 0.3596], ["Si", 0.004, 0.5073, 0.0003], ["Si", 0.1713, 0.8354, 0.9996], ["Si", 0.0028, 0.0035, 0.9989], ["Si", 0.1687, 0.3363, 0.9987], ["Si", 0.3388, 0.6682, 0.001], ["Si", 0.3356, 0.1698, 0.0005], ["Si", 0.4999, 0.5015, 0.9997], ["Si", 0.6713, 0.8354, 0.9999], ["Si", 0.503, 0.0015, 0.9998], ["Si", 0.6669, 0.3376, 0.0024], ["Si", 0.8383, 0.6721, 0.9989], ["Si", 0.8325, 0.17, 0.9999], ["C", 0.1706, 0.6692, 0.0146], ["C", 0.3363, 0.0022, 0.0139], ["C", 0.1676, 0.1693, 0.0138], ["C", 0.3338, 0.4995, 0.0147], ["C", 0.5045, 0.8361, 0.0146], ["C", 0.5009, 0.3367, 0.0154], ["C", 0.6693, 0.668, 0.0136], ["C", 0.8364, 0.0047, 0.0139], ["C", 0.6679, 0.1696, 0.0147], ["C", 0.8367, 0.5052, 0.0144], ["C", 0.0038, 0.8374, 0.0137], ["C", 0.0008, 0.3367, 0.0131], ["Si", 0.1672, 0.667, 0.058], ["Si", 0.3337, 0.0002, 0.0576], ["Si", 0.1665, 0.1671, 0.0575], ["Si", 0.3332, 0.4994, 0.0579], ["Si", 0.5009, 0.8338, 0.0579], ["Si", 0.4999, 0.334, 0.0583], ["Si", 0.6671, 0.6667, 0.0575], ["Si", 0.8339, 0.001, 0.0577], ["Si", 0.6668, 0.1667, 0.0581], ["Si", 0.8341, 0.5014, 0.058], ["Si", 0.0006, 0.8342, 0.0575], ["Si", 0.0002, 0.3338, 0.0575], ["C", 0.1667, 0.5, 0.0723], ["C", 0.3333, 0.8333, 0.0723], ["C", 0.1667, 1.0, 0.0723], ["C", 0.3333, 0.3333, 0.0723], ["C", 0.5, 0.6667, 0.0723], ["C", 0.5, 0.1667, 0.0723], ["C", 0.6667, 0.5, 0.0723], ["C", 0.8333, 0.8333, 0.0723], ["C", 0.6667, 1.0, 0.0723], ["C", 0.8333, 0.3333, 0.0723], ["C", 0.0, 0.6667, 0.0723], ["C", 0.0, 0.1667, 0.0723], ["Si", 0.1667, 0.5, 0.1158], ["Si", 0.3333, 0.8333, 0.1158], ["Si", 0.1667, 1.0, 0.1158], ["Si", 0.3333, 0.3333, 0.1158], ["Si", 0.5, 0.6667, 0.1158], ["Si", 0.5, 0.1667, 0.1158], ["Si", 0.6667, 0.5, 0.1158], ["Si", 0.8333, 0.8333, 0.1158], ["Si", 0.6667, 1.0, 0.1158], ["Si", 0.8333, 0.3333, 0.1158], ["Si", 0.0, 0.6667, 0.1158], ["Si", 0.0, 0.1667, 0.1158], ["C", 0.1667, 0.6667, 0.1303], ["C", 0.3333, 0.0, 0.1303], ["C", 0.1667, 0.1667, 0.1303], ["C", 0.3333, 0.5, 0.1303], ["C", 0.5, 0.8333, 0.1303], ["C", 0.5, 0.3333, 0.1303], ["C", 0.6667, 0.6667, 0.1303], ["C", 0.8333, 0.0, 0.1303], ["C", 0.6667, 0.1667, 0.1303], ["C", 0.8333, 0.5, 0.1303], ["C", 0.0, 0.8333, 0.1303], ["C", 0.0, 0.3333, 0.1303], ["Si", 0.1667, 0.6667, 0.1738], ["Si", 0.3333, 0.0, 0.1738], ["Si", 0.1667, 0.1667, 0.1738], ["Si", 0.3333, 0.5, 0.1738], ["Si", 0.5, 0.8333, 0.1738], ["Si", 0.5, 0.3333, 0.1738], ["Si", 0.6667, 0.6667, 0.1738], ["Si", 0.8333, 0.0, 0.1738], ["Si", 0.6667, 0.1667, 0.1738], ["Si", 0.8333, 0.5, 0.1738], ["Si", 0.0, 0.8333, 0.1738], ["Si", 0.0, 0.3333, 0.1738], ["C", 1.0, 0.5, 0.1881], ["C", 0.1667, 0.8333, 0.1881], ["C", 0.0, 0.0, 0.1881], ["C", 0.1667, 0.3333, 0.1881], ["C", 0.3333, 0.6667, 0.1881], ["C", 0.3333, 0.1667, 0.1881], ["C", 0.5, 0.5, 0.1881], ["C", 0.6667, 0.8333, 0.1881], ["C", 0.5, 1.0, 0.1881], ["C", 0.6667, 0.3333, 0.1881], ["C", 0.8333, 0.6667, 0.1881], ["C", 0.8333, 0.1667, 0.1881], ["Si", 1.0, 0.5, 0.2317], ["Si", 0.1667, 0.8333, 0.2317], ["Si", 0.0, 0.0, 0.2317], ["Si", 0.1667, 0.3333, 0.2317], ["Si", 0.3333, 0.6667, 0.2317], ["Si", 0.3333, 0.1667, 0.2317], ["Si", 0.5, 0.5, 0.2317], ["Si", 0.6667, 0.8333, 0.2317], ["Si", 0.5, 1.0, 0.2317], ["Si", 0.6667, 0.3333, 0.2317], ["Si", 0.8333, 0.6667, 0.2317], ["Si", 0.8333, 0.1667, 0.2317], ["C", 0.1667, 0.6667, 0.2462], ["C", 0.3333, 0.0, 0.2462], ["C", 0.1667, 0.1667, 0.2462], ["C", 0.3333, 0.5, 0.2462], ["C", 0.5, 0.8333, 0.2462], ["C", 0.5, 0.3333, 0.2462], ["C", 0.6667, 0.6667, 0.2462], ["C", 0.8333, 0.0, 0.2462], ["C", 0.6667, 0.1667, 0.2462], ["C", 0.8333, 0.5, 0.2462], ["C", 0.0, 0.8333, 0.2462], ["C", 0.0, 0.3333, 0.2462], ["H", 0.1667, 0.6667, 0.2708], ["H", 0.3333, 0.0, 0.2708], ["H", 0.1667, 0.1667, 0.2708], ["H", 0.3333, 0.5, 0.2708], ["H", 0.5, 0.8333, 0.2708], ["H", 0.5, 0.3333, 0.2708], ["H", 0.6667, 0.6667, 0.2708], ["H", 0.8333, 0.0, 0.2708], ["H", 0.6667, 0.1667, 0.2708], ["H", 0.8333, 0.5, 0.2708], ["H", 0.0, 0.8333, 0.2708], ["H", 0.0, 0.3333, 0.2708], ["O", 0.5527, 0.3272, 0.78], ["Zr", 0.781, 0.0242, 0.6967], ["Zr", 0.3812, 0.5903, 0.9243], ["O", 0.7247, 0.6571, 0.8993], ["Hf", 0.9939, 0.8225, 0.6962], ["Hf", 0.8593, 0.8129, 0.9261], ["O", 0.6873, 0.8423, 0.9623], ["Hf", 0.0299, 0.4774, 0.7715], ["O", 0.1733, 0.8218, 0.9624], ["O", 0.2708, 0.9589, 0.7876], ["O", 0.3822, 0.0604, 0.849], ["Hf", 0.3348, 0.9805, 0.7032], ["O", 0.4382, 0.443, 0.905], ["O", 0.0606, 0.8556, 0.9042], ["O", 0.2219, 0.6217, 0.9104], ["O", 0.8455, 0.1895, 0.6666], ["O", 0.6569, 0.3294, 0.9088], ["O", 0.4234, 0.6216, 0.8669], ["O", 0.6128, 0.8826, 0.7784], ["O", 0.3512, 0.1733, 0.6702], ["Hf", 0.728, 0.5586, 0.7592], ["O", 0.1597, 0.3325, 0.9606], ["O", 0.2293, 0.6619, 0.7891], ["O", 0.9342, 0.1168, 0.8027], ["O", 0.2758, 0.3453, 0.7202], ["O", 0.1609, 0.3467, 0.668], ["O", 0.1703, 0.8632, 0.6677], ["O", 0.3504, 0.6626, 0.9641], ["O", 0.4496, 0.9625, 0.7403], ["Hf", 0.6489, 0.9758, 0.9331], ["O", 0.2101, 0.1512, 0.8379], ["O", 0.3922, 0.1534, 0.903], ["Hf", 0.2701, 0.6043, 0.8339], ["O", 0.9302, 0.5301, 0.9039], ["O", 0.851, 0.6845, 0.9609], ["O", 0.9733, 0.9814, 0.6709], ["O", 0.9485, 0.8784, 0.7896], ["O", 0.1488, 0.3862, 0.8568], ["Hf", 0.5721, 0.5488, 0.8672], ["O", 0.8513, 0.6686, 0.6685], ["Zr", 0.6008, 0.1932, 0.7519], ["O", 0.8136, 0.298, 0.7713], ["O", 0.5566, 0.0966, 0.7973], ["O", 0.1414, 0.163, 0.8996], ["O", 0.0033, 0.4946, 0.6674], ["O", 0.4787, 0.9934, 0.6706], ["O", 0.824, 0.1747, 0.9604], ["O", 0.2541, 0.2164, 0.7811], ["O", 0.5203, 0.001, 0.9624], ["O", 0.1329, 0.3536, 0.7686], ["Hf", 0.7592, 0.86, 0.8031], ["O", 0.3346, 0.4778, 0.8088], ["O", 0.5418, 0.3606, 0.8494], ["Hf", 0.8322, 0.3669, 0.9338], ["O", 0.3366, 0.6082, 0.7365], ["O", 0.9412, 0.6088, 0.775], ["Hf", 0.9848, 0.423, 0.8664], ["O", 0.1122, 0.6224, 0.8534], ["Hf", 0.2141, 0.0516, 0.8783], ["Hf", 0.211, 0.5034, 0.6988], ["O", 0.5465, 0.5061, 0.7329], ["Hf", 0.5708, 0.8538, 0.8634], ["O", 0.3171, 0.6595, 0.6689], ["Hf", 0.7899, 0.1863, 0.811], ["Hf", 0.1381, 0.275, 0.8154], ["O", 0.9969, 0.3862, 0.8155], ["Hf", 0.5666, 0.1999, 0.8715], ["O", 0.4914, 0.4933, 0.9618], ["O", 0.1368, 0.0025, 0.7293], ["Hf", 0.5062, 0.3622, 0.6976], ["O", 0.7165, 0.9976, 0.8351], ["O", 0.6703, 0.8502, 0.6699], ["O", 0.7718, 0.2814, 0.8509], ["O", 0.1507, 0.789, 0.7228], ["O", 0.6654, 0.3437, 0.9644], ["O", 0.9172, 0.0694, 0.7298], ["O", 0.8345, 0.985, 0.9133], ["Zr", 0.3818, 0.4863, 0.7611], ["O", 0.664, 0.3453, 0.668], ["Zr", 0.0204, 0.176, 0.9301], ["Hf", 0.1222, 0.1747, 0.7429], ["O", 0.5395, 0.7856, 0.9112], ["Hf", 0.0736, 0.8313, 0.7648], ["Zr", 0.836, 0.3578, 0.6962], ["Hf", 0.3839, 0.1638, 0.8076], ["O", 0.9973, 0.5169, 0.9616], ["O", 0.6465, 0.6471, 0.7858], ["O", 0.6795, 0.75, 0.8446], ["O", 0.3455, 0.1817, 0.9634], ["O", 0.4224, 0.8198, 0.8315], ["O", 0.4902, 0.4924, 0.6675], ["Hf", 0.1002, 0.6952, 0.9259], ["O", 0.7175, 0.1577, 0.7166], ["O", 0.4372, 0.1805, 0.724], ["O", 0.599, 0.0349, 0.8912], ["O", 0.8705, 0.7357, 0.7335], ["Hf", 0.4211, 0.8706, 0.7829], ["O", 0.0211, 0.4458, 0.724], ["Hf", 0.4883, 0.325, 0.9348], ["O", 0.9359, 0.2907, 0.9073], ["O", 0.997, 0.0061, 0.9608], ["O", 0.7105, 0.4014, 0.7251]]}, "structure_after_r2scan": {"lattice_angstrom": [[9.228, 5.328, 0.0], [-9.228, 5.328, 0.0], [0.0, 0.0, 43.473]], "sites_fractional": [["Si", 0.9972, 0.4998, 0.6295], ["Si", 0.1672, 0.8374, 0.6285], ["Si", 0.9948, 0.9979, 0.631], ["Si", 0.1647, 0.3343, 0.6311], ["Si", 0.3294, 0.6644, 0.6316], ["Si", 0.3336, 0.1672, 0.6315], ["Si", 0.496, 0.4993, 0.6303], ["Si", 0.6632, 0.833, 0.6313], ["Si", 0.494, 0.9968, 0.632], ["Si", 0.6642, 0.3344, 0.6296], ["Si", 0.8317, 0.6647, 0.6296], ["Si", 0.8345, 0.1702, 0.6285], ["C", 0.165, 0.6678, 0.6164], ["C", 0.3336, 0.0023, 0.6155], ["C", 0.1644, 0.1658, 0.6177], ["C", 0.3307, 0.5, 0.616], ["C", 0.4964, 0.8317, 0.6171], ["C", 0.4982, 0.3335, 0.6158], ["C", 0.6647, 0.667, 0.6168], ["C", 0.8307, 0.0004, 0.6161], ["C", 0.6634, 0.1654, 0.6169], ["C", 0.8308, 0.4987, 0.6152], ["C", 0.9979, 0.8337, 0.6155], ["C", 0.0002, 0.3349, 0.6151], ["Si", 0.1666, 0.6667, 0.5727], ["Si", 0.3338, 0.0008, 0.5724], ["Si", 0.1663, 0.1664, 0.5733], ["Si", 0.3328, 0.5001, 0.5727], ["Si", 0.4991, 0.8328, 0.5732], ["Si", 0.4995, 0.3332, 0.5725], ["Si", 0.6661, 0.6667, 0.5729], ["Si", 0.833, 0.9999, 0.5725], ["Si", 0.6654, 0.166, 0.5728], ["Si", 0.8327, 0.4996, 0.5722], ["Si", 0.9997, 0.8337, 0.5723], ["Si", 0.0004, 0.3337, 0.5722], ["C", 0.1667, 0.5, 0.5581], ["C", 0.3333, 0.8333, 0.5581], ["C", 0.1667, 1.0, 0.5581], ["C", 0.3333, 0.3333, 0.5581], ["C", 0.5, 0.6667, 0.5581], ["C", 0.5, 0.1667, 0.5581], ["C", 0.6667, 0.5, 0.5581], ["C", 0.8333, 0.8333, 0.5581], ["C", 0.6667, 1.0, 0.5581], ["C", 0.8333, 0.3333, 0.5581], ["C", 0.0, 0.6667, 0.5581], ["C", 0.0, 0.1667, 0.5581], ["Si", 0.1667, 0.5, 0.5145], ["Si", 0.3333, 0.8333, 0.5145], ["Si", 0.1667, 1.0, 0.5145], ["Si", 0.3333, 0.3333, 0.5145], ["Si", 0.5, 0.6667, 0.5145], ["Si", 0.5, 0.1667, 0.5145], ["Si", 0.6667, 0.5, 0.5145], ["Si", 0.8333, 0.8333, 0.5145], ["Si", 0.6667, 1.0, 0.5145], ["Si", 0.8333, 0.3333, 0.5145], ["Si", 0.0, 0.6667, 0.5145], ["Si", 0.0, 0.1667, 0.5145], ["C", 0.1667, 0.6667, 0.5], ["C", 0.3333, 0.0, 0.5], ["C", 0.1667, 0.1667, 0.5], ["C", 0.3333, 0.5, 0.5], ["C", 0.5, 0.8333, 0.5], ["C", 0.5, 0.3333, 0.5], ["C", 0.6667, 0.6667, 0.5], ["C", 0.8333, 0.0, 0.5], ["C", 0.6667, 0.1667, 0.5], ["C", 0.8333, 0.5, 0.5], ["C", 0.0, 0.8333, 0.5], ["C", 0.0, 0.3333, 0.5], ["Si", 0.1667, 0.6667, 0.4566], ["Si", 0.3333, 0.0, 0.4566], ["Si", 0.1667, 0.1667, 0.4566], ["Si", 0.3333, 0.5, 0.4566], ["Si", 0.5, 0.8333, 0.4566], ["Si", 0.5, 0.3333, 0.4566], ["Si", 0.6667, 0.6667, 0.4566], ["Si", 0.8333, 0.0, 0.4566], ["Si", 0.6667, 0.1667, 0.4566], ["Si", 0.8333, 0.5, 0.4566], ["Si", 0.0, 0.8333, 0.4566], ["Si", 0.0, 0.3333, 0.4566], ["C", 1.0, 0.5, 0.4423], ["C", 0.1667, 0.8333, 0.4423], ["C", 0.0, 0.0, 0.4423], ["C", 0.1667, 0.3333, 0.4423], ["C", 0.3333, 0.6667, 0.4423], ["C", 0.3333, 0.1667, 0.4423], ["C", 0.5, 0.5, 0.4423], ["C", 0.6667, 0.8333, 0.4423], ["C", 0.5, 1.0, 0.4423], ["C", 0.6667, 0.3333, 0.4423], ["C", 0.8333, 0.6667, 0.4423], ["C", 0.8333, 0.1667, 0.4423], ["Si", 1.0, 0.5, 0.3987], ["Si", 0.1667, 0.8333, 0.3987], ["Si", 0.0, 0.0, 0.3987], ["Si", 0.1667, 0.3333, 0.3987], ["Si", 0.3333, 0.6667, 0.3987], ["Si", 0.3333, 0.1667, 0.3987], ["Si", 0.5, 0.5, 0.3987], ["Si", 0.6667, 0.8333, 0.3987], ["Si", 0.5, 1.0, 0.3987], ["Si", 0.6667, 0.3333, 0.3987], ["Si", 0.8333, 0.6667, 0.3987], ["Si", 0.8333, 0.1667, 0.3987], ["C", 0.1667, 0.6667, 0.3842], ["C", 0.3333, 0.0, 0.3842], ["C", 0.1667, 0.1667, 0.3842], ["C", 0.3333, 0.5, 0.3842], ["C", 0.5, 0.8333, 0.3842], ["C", 0.5, 0.3333, 0.3842], ["C", 0.6667, 0.6667, 0.3842], ["C", 0.8333, 0.0, 0.3842], ["C", 0.6667, 0.1667, 0.3842], ["C", 0.8333, 0.5, 0.3842], ["C", 0.0, 0.8333, 0.3842], ["C", 0.0, 0.3333, 0.3842], ["H", 0.1667, 0.6667, 0.3596], ["H", 0.3333, 0.0, 0.3596], ["H", 0.1667, 0.1667, 0.3596], ["H", 0.3333, 0.5, 0.3596], ["H", 0.5, 0.8333, 0.3596], ["H", 0.5, 0.3333, 0.3596], ["H", 0.6667, 0.6667, 0.3596], ["H", 0.8333, 0.0, 0.3596], ["H", 0.6667, 0.1667, 0.3596], ["H", 0.8333, 0.5, 0.3596], ["H", 0.0, 0.8333, 0.3596], ["H", 0.0, 0.3333, 0.3596], ["Si", 0.0027, 0.503, 0.0007], ["Si", 0.1702, 0.8315, 0.9993], ["Si", 0.0016, 0.9991, 0.9993], ["Si", 0.1681, 0.3336, 0.9986], ["Si", 0.3381, 0.6654, 0.001], ["Si", 0.3343, 0.1654, 0.0006], ["Si", 0.499, 0.4975, 0.9997], ["Si", 0.6699, 0.831, 0.0], ["Si", 0.503, 0.9983, 0.9994], ["Si", 0.6668, 0.335, 0.0026], ["Si", 0.8377, 0.6681, 0.9994], ["Si", 0.8315, 0.1656, 1.0], ["C", 0.1698, 0.6659, 0.0146], ["C", 0.3357, 0.9986, 0.0137], ["C", 0.1669, 0.1665, 0.0137], ["C", 0.3333, 0.497, 0.0146], ["C", 0.5038, 0.8332, 0.0145], ["C", 0.4999, 0.333, 0.0154], ["C", 0.6684, 0.6643, 0.0137], ["C", 0.8351, 0.0006, 0.014], ["C", 0.6673, 0.1668, 0.0146], ["C", 0.8361, 0.5019, 0.0148], ["C", 0.0034, 0.8341, 0.0139], ["C", 0.0003, 0.3332, 0.0132], ["Si", 0.1671, 0.6664, 0.0579], ["Si", 0.3337, 0.9994, 0.0575], ["Si", 0.1665, 0.1667, 0.0575], ["Si", 0.333, 0.4988, 0.0578], ["Si", 0.5007, 0.8334, 0.0578], ["Si", 0.4996, 0.3334, 0.0583], ["Si", 0.6668, 0.666, 0.0575], ["Si", 0.8336, 0.0003, 0.0577], ["Si", 0.6666, 0.1662, 0.058], ["Si", 0.834, 0.5009, 0.0581], ["Si", 0.0007, 0.8337, 0.0575], ["Si", 0.0001, 0.3332, 0.0575], ["C", 0.1667, 0.5, 0.0723], ["C", 0.3333, 0.8333, 0.0723], ["C", 0.1667, 1.0, 0.0723], ["C", 0.3333, 0.3333, 0.0723], ["C", 0.5, 0.6667, 0.0723], ["C", 0.5, 0.1667, 0.0723], ["C", 0.6667, 0.5, 0.0723], ["C", 0.8333, 0.8333, 0.0723], ["C", 0.6667, 1.0, 0.0723], ["C", 0.8333, 0.3333, 0.0723], ["C", 0.0, 0.6667, 0.0723], ["C", 0.0, 0.1667, 0.0723], ["Si", 0.1667, 0.5, 0.1158], ["Si", 0.3333, 0.8333, 0.1158], ["Si", 0.1667, 1.0, 0.1158], ["Si", 0.3333, 0.3333, 0.1158], ["Si", 0.5, 0.6667, 0.1158], ["Si", 0.5, 0.1667, 0.1158], ["Si", 0.6667, 0.5, 0.1158], ["Si", 0.8333, 0.8333, 0.1158], ["Si", 0.6667, 1.0, 0.1158], ["Si", 0.8333, 0.3333, 0.1158], ["Si", 0.0, 0.6667, 0.1158], ["Si", 0.0, 0.1667, 0.1158], ["C", 0.1667, 0.6667, 0.1303], ["C", 0.3333, 0.0, 0.1303], ["C", 0.1667, 0.1667, 0.1303], ["C", 0.3333, 0.5, 0.1303], ["C", 0.5, 0.8333, 0.1303], ["C", 0.5, 0.3333, 0.1303], ["C", 0.6667, 0.6667, 0.1303], ["C", 0.8333, 0.0, 0.1303], ["C", 0.6667, 0.1667, 0.1303], ["C", 0.8333, 0.5, 0.1303], ["C", 0.0, 0.8333, 0.1303], ["C", 0.0, 0.3333, 0.1303], ["Si", 0.1667, 0.6667, 0.1738], ["Si", 0.3333, 0.0, 0.1738], ["Si", 0.1667, 0.1667, 0.1738], ["Si", 0.3333, 0.5, 0.1738], ["Si", 0.5, 0.8333, 0.1738], ["Si", 0.5, 0.3333, 0.1738], ["Si", 0.6667, 0.6667, 0.1738], ["Si", 0.8333, 0.0, 0.1738], ["Si", 0.6667, 0.1667, 0.1738], ["Si", 0.8333, 0.5, 0.1738], ["Si", 0.0, 0.8333, 0.1738], ["Si", 0.0, 0.3333, 0.1738], ["C", 1.0, 0.5, 0.1881], ["C", 0.1667, 0.8333, 0.1881], ["C", 0.0, 0.0, 0.1881], ["C", 0.1667, 0.3333, 0.1881], ["C", 0.3333, 0.6667, 0.1881], ["C", 0.3333, 0.1667, 0.1881], ["C", 0.5, 0.5, 0.1881], ["C", 0.6667, 0.8333, 0.1881], ["C", 0.5, 1.0, 0.1881], ["C", 0.6667, 0.3333, 0.1881], ["C", 0.8333, 0.6667, 0.1881], ["C", 0.8333, 0.1667, 0.1881], ["Si", 1.0, 0.5, 0.2317], ["Si", 0.1667, 0.8333, 0.2317], ["Si", 0.0, 0.0, 0.2317], ["Si", 0.1667, 0.3333, 0.2317], ["Si", 0.3333, 0.6667, 0.2317], ["Si", 0.3333, 0.1667, 0.2317], ["Si", 0.5, 0.5, 0.2317], ["Si", 0.6667, 0.8333, 0.2317], ["Si", 0.5, 1.0, 0.2317], ["Si", 0.6667, 0.3333, 0.2317], ["Si", 0.8333, 0.6667, 0.2317], ["Si", 0.8333, 0.1667, 0.2317], ["C", 0.1667, 0.6667, 0.2462], ["C", 0.3333, 0.0, 0.2462], ["C", 0.1667, 0.1667, 0.2462], ["C", 0.3333, 0.5, 0.2462], ["C", 0.5, 0.8333, 0.2462], ["C", 0.5, 0.3333, 0.2462], ["C", 0.6667, 0.6667, 0.2462], ["C", 0.8333, 0.0, 0.2462], ["C", 0.6667, 0.1667, 0.2462], ["C", 0.8333, 0.5, 0.2462], ["C", 0.0, 0.8333, 0.2462], ["C", 0.0, 0.3333, 0.2462], ["H", 0.1667, 0.6667, 0.2708], ["H", 0.3333, 0.0, 0.2708], ["H", 0.1667, 0.1667, 0.2708], ["H", 0.3333, 0.5, 0.2708], ["H", 0.5, 0.8333, 0.2708], ["H", 0.5, 0.3333, 0.2708], ["H", 0.6667, 0.6667, 0.2708], ["H", 0.8333, 0.0, 0.2708], ["H", 0.6667, 0.1667, 0.2708], ["H", 0.8333, 0.5, 0.2708], ["H", 0.0, 0.8333, 0.2708], ["H", 0.0, 0.3333, 0.2708], ["O", 0.4858, 0.2643, 0.7797], ["Zr", 0.772, 0.0141, 0.6968], ["Zr", 0.371, 0.5716, 0.9258], ["O", 0.7241, 0.6423, 0.9006], ["Hf", 0.9947, 0.8206, 0.6921], ["Hf", 0.8529, 0.8023, 0.9271], ["O", 0.6844, 0.8324, 0.9623], ["Hf", 0.0211, 0.4434, 0.771], ["O", 0.1713, 0.8155, 0.9622], ["O", 0.2511, 0.9023, 0.7873], ["O", 0.3721, 0.0377, 0.8495], ["Hf", 0.3324, 0.9681, 0.7024], ["O", 0.4327, 0.4266, 0.9063], ["O", 0.0525, 0.8395, 0.9049], ["O", 0.2218, 0.6196, 0.9106], ["O", 0.8434, 0.1822, 0.6669], ["O", 0.651, 0.2976, 0.9102], ["O", 0.4084, 0.594, 0.8674], ["O", 0.6048, 0.8509, 0.7766], ["O", 0.3499, 0.1705, 0.6692], ["Hf", 0.7473, 0.5759, 0.7563], ["O", 0.1598, 0.3299, 0.9602], ["O", 0.2189, 0.615, 0.7881], ["O", 0.9079, 0.0697, 0.802], ["O", 0.2944, 0.3414, 0.721], ["O", 0.162, 0.3438, 0.6686], ["O", 0.1712, 0.8563, 0.6664], ["O", 0.3499, 0.6593, 0.9641], ["O", 0.4406, 0.9433, 0.7395], ["Hf", 0.64, 0.9571, 0.9322], ["O", 0.1871, 0.1113, 0.8383], ["O", 0.3867, 0.1412, 0.9031], ["Hf", 0.2587, 0.5624, 0.8332], ["O", 0.9269, 0.5106, 0.9037], ["O", 0.851, 0.6765, 0.9614], ["O", 0.9741, 0.9785, 0.669], ["O", 0.9008, 0.8011, 0.7863], ["O", 0.1291, 0.3477, 0.8561], ["Hf", 0.568, 0.5313, 0.8696], ["O", 0.8449, 0.6649, 0.6669], ["Zr", 0.5881, 0.1741, 0.753], ["O", 0.7984, 0.2739, 0.7718], ["O", 0.5431, 0.0589, 0.7953], ["O", 0.1357, 0.1476, 0.9005], ["O", 0.9863, 0.4893, 0.667], ["O", 0.4777, 0.9874, 0.6697], ["O", 0.8251, 0.167, 0.9606], ["O", 0.1838, 0.12, 0.7807], ["O", 0.5221, 0.9964, 0.962], ["O", 0.1259, 0.32, 0.7677], ["Hf", 0.7421, 0.8302, 0.8037], ["O", 0.3178, 0.4275, 0.809], ["O", 0.5553, 0.3541, 0.853], ["Hf", 0.8301, 0.3525, 0.9345], ["O", 0.3584, 0.6059, 0.7393], ["O", 0.9492, 0.5906, 0.7686], ["Hf", 0.9703, 0.3908, 0.8655], ["O", 0.1003, 0.585, 0.8508], ["Hf", 0.2047, 0.0322, 0.8803], ["Hf", 0.2321, 0.4977, 0.7005], ["O", 0.5607, 0.5021, 0.7314], ["Hf", 0.5491, 0.8247, 0.863], ["O", 0.316, 0.6517, 0.6694], ["Hf", 0.7702, 0.151, 0.8104], ["Hf", 0.1146, 0.2312, 0.8138], ["O", 0.9824, 0.3429, 0.814], ["Hf", 0.5578, 0.1802, 0.8717], ["O", 0.4887, 0.4845, 0.9618], ["O", 0.1476, 0.9933, 0.7242], ["Hf", 0.5083, 0.3543, 0.6966], ["O", 0.696, 0.9661, 0.835], ["O", 0.6674, 0.8453, 0.669], ["O", 0.7588, 0.2513, 0.8497], ["O", 0.144, 0.7703, 0.7213], ["O", 0.6669, 0.343, 0.9647], ["O", 0.9209, 0.0549, 0.7271], ["O", 0.8301, 0.9743, 0.9136], ["Zr", 0.404, 0.4785, 0.7631], ["O", 0.6666, 0.3411, 0.6683], ["Zr", 0.0165, 0.1645, 0.931], ["Hf", 0.1252, 0.1607, 0.7394], ["O", 0.5353, 0.7621, 0.9114], ["Hf", 0.0691, 0.8142, 0.7612], ["Zr", 0.8387, 0.3514, 0.6972], ["Hf", 0.3416, 0.1025, 0.8064], ["O", 0.9948, 0.5079, 0.9619], ["O", 0.6143, 0.6062, 0.7847], ["O", 0.664, 0.7224, 0.8445], ["O", 0.3415, 0.1724, 0.9633], ["O", 0.4093, 0.781, 0.8283], ["O", 0.4875, 0.4875, 0.6676], ["Hf", 0.0913, 0.6794, 0.927], ["O", 0.7116, 0.1458, 0.7169], ["O", 0.4448, 0.1702, 0.7209], ["O", 0.5798, 0.0041, 0.8901], ["O", 0.8713, 0.739, 0.7294], ["Hf", 0.4083, 0.8268, 0.7794], ["O", 0.0328, 0.4267, 0.7231], ["Hf", 0.4876, 0.3113, 0.9354], ["O", 0.9295, 0.2722, 0.9072], ["O", 0.9944, 0.998, 0.9612], ["O", 0.7198, 0.3975, 0.7279]]}, "definitions": "The barrier for holes is the channel's valence edge less the insulator's, and that for electrons is the insulator's conduction edge less the channel's. By our own rule, the glass's valence edge passes over one filled level for every 20 anions, which in oxides usually puts it 0.2 to 0.7 eV under the highest, and with nitrogen can put it further. Its conduction edge passes over up to as many empty levels that are spread over fewer than ten atoms.", "run_times": ["r²SCAN and HSE06 on the channel's crystal (8 atoms): 8 s on 16 vCPUs (Intel Xeon).", "melt, quench and vibrations of the glass with PET-MAD, 6 runs (105 atoms): 1,433 to 2,146 s each on 4 vCPUs (AMD EPYC).", "r²SCAN relaxation of the glass in the DFT code, 6 runs (105 atoms): 159 to 619 s each on 16 vCPUs (AMD EPYC, Intel Xeon).", "levels of the glass in the DFT code, once with HSE06 and twice with dielectric-dependent PBE0, 6 runs (105 atoms): 418 to 557 s each on 16 vCPUs (AMD EPYC).", "melt and quench of the insulator on the channel with PET-MAD, 10 runs (270 atoms): 1,040 to 2,399 s each on 16 vCPUs (AMD EPYC, Intel Xeon).", "r²SCAN relaxation of the stack in the DFT code, 10 runs (366 atoms): 287 to 881 s each on 16 vCPUs (AMD EPYC, Intel Xeon)."]}